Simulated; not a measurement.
{"formula": "Lu5Ge3", "space_group": "P6_3/mcm", "property": "relaxed structure and ground state", "method": {"name": "r²SCAN0", "program": "dft", "in_general": "The crystal is relaxed with density functional theory in a plane-wave PAW code, using r²SCAN0, a hybrid of r²SCAN with a quarter of exact exchange, with spin. DFT starts from a learned potential's guess (PET-MAD or PET-OMat) where that lies near the starting structure, and from the starting structure too where the guess goes far. A few collinear magnetic orders are tried wherever a moment survives, and the relaxation keeps the starting symmetry unless such an order lowers it. All this is at 0 K, for perfectly ordered crystals, without zero-point energy, spin–orbit coupling, a Hubbard U or long-range dispersion forces. Here r²SCAN relaxes each crystal first and searches its magnetic orders. r²SCAN0 then relaxes it again on a coarser k-mesh, and its energy is corrected to the usual mesh by the change that r²SCAN shows between the two. In HSE06, where we tested it, that leaves an error of about 2 meV per atom in an insulator, and up to 20 in a metal. Where both functionals give a crystal no moments and a gap of over 0.15 eV, and r²SCAN shows that the coarser mesh displaces its structure, that is corrected in the same way."}, "notes": ["r²SCAN0 began from r²SCAN's result, and ran on a coarser k-mesh. Its energy is corrected to the usual mesh by the change that r²SCAN shows between the two, which in a metal leaves it uncertain by 5 to 20 meV per atom."], "values": {"volume_Å3_per_atom": 22.99, "density_g_per_cm3": 9.87, "formation_energy_eV_per_atom": -0.904, "band_gap_eV": 0.0, "magnetic_order": "none"}, "structure": {"cell": {"a": 8.266, "c": 6.216}, "sites": [["Lu", "4d", "1/3", "2/3", 0], ["Lu", "6g", 0.2415, 0, 0.25], ["Ge", "6g", 0.6073, 0, 0.25]], "relaxed_in": "r²SCAN0", "starting_structure": "a calculated one from the Materials Project", "before_relaxation": {"space_group": "P6_3/mcm", "cell": {"a": 8.233, "c": 6.204}, "sites": [["Lu", "4d", "1/3", "2/3", 0], ["Lu", "6g", 0.2412, 0, 0.25], ["Ge", "6g", 0.6064, 0, 0.25]]}}, "notes_on_the_results": {"notes": ["Relaxed Lu₅Ge₃: space group P6_3/mcm, 16 atoms in the primitive cell, 22.99 Å³ per atom, 9.87 g/cm³", "Neighbours: Lu1 has 6 Ge at 2.98 Å and 8 Lu (2 at 3.11 and 6 at 3.56 Å). Lu2 has 5 Ge (2 at 2.84, 1 at 3.02 and 2 at 3.35 Å) and 6 Lu (2 at 3.46 and 4 at 3.56 Å). Ge has 9 Lu at 2.84 to 3.35 Å. The shortest Ge–Ge distance is 3.58 Å.", "Formation energy: −0.904 eV per atom, from hcp Lu (space group P6_3/mmc, ferromagnetic in the lowest state that our search found in r²SCAN0, unlike the real metal) and Ge (space group Fd-3m).", "Magnetism: no moments. No lower state with moments came from a search in r²SCAN.", "r²SCAN had relaxed the crystal to 22.76 Å³ per atom.", "Band gap (r²SCAN0): none, so it is a metal."]}, "run_times": {"this_calculation": ["r²SCAN single point, 13 runs: from 10 s (16 atoms, 36 k-points) to 1.8 min (32 atoms, 75 k-points, spin-polarised, light settings) on 4 vCPUs, summing to 11 min.", "r²SCAN relaxation (16 atoms, 150 k-points, 4 steps): 32 s on 4 vCPUs (Intel Xeon 6975P-C).", "r²SCAN0 relaxation (16 atoms, 36 k-points, 4 steps): 5.5 min on 32 vCPUs (Intel Xeon).", "Together these used 3.7 vCPU-hours."]}}